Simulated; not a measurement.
{"formula": "Na2Cd(SeO4)2·2H2O", "space_group": "P2_1/c", "property": "lattice thermal conductivity", "of": {"temperature_K": 600}, "method": {"name": "the phonons' Boltzmann equation with three-phonon, four-phonon and isotope scattering, and wave-like tunnelling between branches, on forces from r²SCAN", "program": "The DFT code, phono3py 4.13 and FourPhonon 1.3, with our own scripts for the force constants", "known_error": "In our tests near 300 K, some in PBEsol, crystals that were too anharmonic for this method or had imaginary modes came out at 0.3 to 4 times the measured value."}, "notes": ["An element's sites are numbered in the order in which the structure lists them.", "Wavevectors q are in the reciprocal axes of the conventional cell.", "The remaining notes are on the crystal's structure and ground state.", "The gap in r²SCAN is typically 20 to 30% too narrow, by our tests."], "caution": "Some of these results are doubtful; see the notes after them.", "values": {"conductivity_W_per_m_K": null}, "structure": {"cell": {"a": 5.96, "b": 13.264, "c": 5.804, "beta": 106.1}, "sites": [["Na", "4e", 0.422, 0.1221, 0.7565], ["Cd", "2a", 0, 0, 0], ["H", "4e", 0.1015, 0.2097, -0.003], ["H", "4e", 0.3129, 0.16, 0.182], ["Se", "4e", 0.2369, 0.6188, 0.0719], ["O", "4e", 0.023, 0.1694, 0.4908], ["O", "4e", 0.1966, 0.1476, 0.0271], ["O", "4e", 0.2553, 0.5397, 0.8564], ["O", "4e", 0.2905, 0.5541, 0.3261], ["O", "4e", 0.4461, 0.7019, 0.0902]], "relaxed_in": "r²SCAN", "starting_structure": "a measured one from the Crystallography Open Database"}, "ground_state": {"method": "r²SCAN", "program": "dft", "energy_above_hull_meV_per_atom": 0, "magnetic_order": "none"}, "notes_on_the_results": {"notes": ["The conductivity isn't settled, since at 600 K the calculated widths of its phonons are on average 27.8% of their frequencies, counting none as over 100%, and we trust this perturbation theory only up to 8%. Without four-phonon scattering, whose calculated rates are unsure once they are so high, the mean width would be 10.3%. The fitted force constants give no imaginary phonon.", "The solution itself came to 1.09 W/(m K), as a mean over directions. That and the figures below may be far off, and count as no values. In our tests, crystals that were too anharmonic mostly came out at 0.4 to 0.9 times their measured conductivities, but CuI at 4 times. The force constants were fitted to the forces in 70 randomly displaced supercells, with Born charges found by perturbation theory with r²SCAN.", "By direction, the solution came to 1.02 W/(m K) along a, 1.03 along b and 1.05 along c, and its principal values are 0.83, 1.03 and 1.40. The lowest lies 35° from a.", "The heat capacity is 2.93 MJ/(m³ K). In displacements as large as classical thermal motion's, the cubic forces are 27% of the harmonic ones. The strongest bonds set that figure, which says little of a loosely held atom. Over all the modes, most of which carry little heat, the phonons' widths are on average 27.8% of their frequencies, and would be 10.3% without four-phonon scattering. Four-phonon collisions make 38% of the scattering of those that carry the heat.", "Half of the heat is carried by phonons below 47 cm⁻¹, and nine tenths below 405, in a spectrum that reaches 3386 and whose widest gap runs from 1689 to 3290. Half is carried by free paths of over 0.96 nm, in modes that hold 1.1% of the heat capacity. Half is carried by phonons that are faster than 1.8 km/s, and half by those that live longer than 0.54 ps. These medians follow whichever modes still carry the heat, so more scattering can raise them.", "By frequency, in steps of 50 cm⁻¹ from zero, the shares of the heat are 54, 20, 4, 3, 2, 1, 2, 3, 5 and 1%, with 4% above 500. By branch, counted from the lowest at each wavevector, the first 6 carry 22, 21, 9, 7, 6 and 2%, and the other 108 together 33%.", "These are the 8 modes with the largest shares of the heat on this mesh of 147 wavevectors, each with its number of equivalent wavevectors, its frequency, speed and lifetime, and their joint share: branch 2 at q = (0, 1/3, 0), ×2, 19 cm⁻¹, 2.2 km/s, 3.8 ps, 3.5%; branch 2 at q = (1/7, 0, 0), ×2, 20 cm⁻¹, 2.7 km/s, 2.3 ps, 2.7%; branch 3 at q = (1/7, 0, 0), ×2, 34 cm⁻¹, 3.9 km/s, 1.0 ps, 2.5%; branch 1 at q = (1/7, 1/3, 0), ×4, 24 cm⁻¹, 2.2 km/s, 1.7 ps, 2.4%; branch 1 at q = (1/7, 0, −1/7), ×2, 21 cm⁻¹, 2.1 km/s, 3.2 ps, 2.3%; branch 2 at q = (0, 1/3, 1/7), ×4, 31 cm⁻¹, 2.6 km/s, 1.2 ps, 2.3%; branch 2 at q = (0, 0, 1/7), ×2, 23 cm⁻¹, 2.8 km/s, 1.8 ps, 2.3%; branch 5 at q = (1/7, 1/3, 0), ×4, 47 cm⁻¹, 3.2 km/s, 0.66 ps, 2.0%. The modes nearest Γ also stand for the longer waves that the mesh misses, so their shares, and those of the lowest frequencies, depend on the mesh. The four-phonon rates are sampled at random, so the lifetime and share of a mode that is scattered mostly that way can be far off.", "It would be 11% higher without four-phonon scattering, the same with one isotope of each element, and the same by relaxation times, which treat every collision as resisting the flow. Tunnelling between modes gives 87% of it, or 0.95 W/(m K), which is left out of the shares of the heat above. In grains of 100 nm, whose walls scatter every phonon, it is 1.08 W/(m K), or 99% as much. That includes 0.95 W/(m K) of tunnelling, which was calculated again with the walls' scattering added to the modes' widths. Of the heat in those grains, tunnelling aside, half is carried below 47 cm⁻¹ and nine tenths below 407, and the lowest three branches carry 51%. With tunnelling, the conductivity within such a grain is 1.01 W/(m K) along a, 1.02 along b and 1.05 along c. Tunnelling isn't calculated again for the mean values without four-phonon scattering and with one isotope of each element, but is held at 0.95 W/(m K).", "By the fitted force constants, the lowest optical mode at Γ is 32 cm⁻¹, moving the atoms mostly along c, with 39% of its kinetic energy on Cd, 31% on O (14% on O3 and 12% on O4) and 27% on Se; and the lowest mode of the waves that double the cell, at q = (0, 1/2, 0), is 22 cm⁻¹, moving the atoms mostly along c, with 33% of its kinetic energy on O, 32% on Se and 29% on Cd. Under 40 cm⁻¹ the fit can be off by tens of cm⁻¹, and can hide a weak instability. A mode can be low because its atoms are heavy, so these shares needn't show which atom is held most loosely.", "At 600 K its phonons are strongly damped. Heat then also shifts their frequencies, which is left out, and can change the value by a third or more. The widths and the four-phonon share may be too high, and the conductivity too low, since the crystal has stiff bonds, with phonons up to 3386 cm⁻¹, and where such bonds swing, as in a molecular ion, this method can overstate four-phonon scattering. Hydrogen's zero-point motion is large, and its effect on the force constants is left out. In our test, r²SCAN gave LiH 1.5 times its measured conductivity, and NaH 3 times a pressed pellet's.", "A separate calculation of its harmonic spectrum, by frozen waves, found no imaginary mode at its own wavevectors."]}, "run_times": {"this_property": ["Drawing of randomly displaced supercells: 6 s on 4 vCPUs (AMD EPYC).", "r²SCAN single point, 74 runs: from 8 s (152 atoms, 2 k-points) to 73 s (114 atoms, 2×2×2 k-mesh) on 16 vCPUs, summing to 30 min.", "r²SCAN DFPT permittivity and Born charges with their ground state (38 atoms, 20 k-points, further k-points of its own for the field's response): 59 s on 16 vCPUs (Intel Xeon).", "phono3py and FourPhonon, phonon Boltzmann transport with three-phonon scattering and randomly sampled four-phonon processes, after a fit of force constants to given forces (38 atoms, 147 three-phonon q-points): 15 min on 16 vCPUs (Intel Xeon).", "Together these used 12 vCPU-hours."]}}